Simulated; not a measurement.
{"formula": "Tl2PbMnCl6", "space_group": "P-1", "property": "electric field gradients and quadrupole couplings", "method": {"name": "r²SCAN+U+rVV10 (U = 1.7 eV on Mn)", "program": "dft", "known_error": "In our tests on 74 crystals, none a known magnet or with a U, 83 quadrupole couplings lay typically 10% from the measured ones, but small ones can be far off, and in four salts with nearly degenerate d orbitals Fe's Mössbauer splittings were mostly 1.6 to 3 times too large."}, "notes": ["The gradients are for atoms at rest. Vzz is the tensor's principal value of largest size. A coupling is the size of eQVzz/h, for the isotope's tabulated quadrupole moment Q (Stone, IAEA, INDC(NDS)-0833, 2021). A site's number counts its element's sites in the structure's order.", "Spin–orbit coupling is left out, which can move the gradients at and beside Tl and Pb. In our tests it moved some heavy elements' by next to nothing, and Bi's in Bi₂Se₃ by over half.", "We haven't compared a gradient at Tl and Pb with measurement, so the known error doesn't cover it.", "The gradients are those of the magnetic state, whose order, uneven filling of the orbitals or slight distortion can give a site a gradient or an asymmetry that the structure's symmetry forbids. Where it makes a site's atoms differ, the largest is given. An NQR line leaves out the hyperfine field of that order, which would split it.", "The remaining notes are on the crystal's structure and ground state.", "In our tests on five chlorides and bromides, the gap in r²SCAN with a U was up to 1.5 eV too narrow.", "With spin–orbit coupling a gap in r²SCAN+U+rVV10 is usually too narrow, so it needn't be nearer the real one than the gap without.", "r²SCAN+U+rVV10 can choose the wrong magnetic order, or give one to a crystal that really has none."], "structure": {"cell": {"a": 7.241, "b": 7.288, "c": 7.321, "alpha": 90.54, "beta": 117.69, "gamma": 119.36}, "sites": [["Tl", "2i", 0.4984, 0.26, 0.7284], ["Pb", "1a", 0, 0, 0], ["Mn", "1g", 0, 0.5, 0.5], ["Cl", "2i", 0.0206, 0.8099, 0.3416], ["Cl", "2i", 0.0545, 0.6936, 0.8244], ["Cl", "2i", 0.4731, 0.6911, 0.6965]], "relaxed_in": "r²SCAN+U+rVV10 (U = 1.7 eV on Mn)", "starting_structure": "a calculated one from the Alexandria database"}, "values": {"sites": {"Tl": {"Vzz_1e21_V_per_m2": -4.57, "asymmetry": 0.58}, "Pb": {"Vzz_1e21_V_per_m2": 5.51, "asymmetry": 0.5}, "Mn": {"Vzz_1e21_V_per_m2": 0.79, "asymmetry": 0.4, "isotope": "55Mn", "quadrupole_coupling_size_MHz": 6.27, "highest_NQR_line_MHz": 1.83}, "Cl1": {"Vzz_1e21_V_per_m2": 7.3, "asymmetry": 0.19, "Vzz_axis": "at 14° to its shortest bond (to Mn)", "isotope": "35Cl", "quadrupole_coupling_size_MHz": 14.4, "highest_NQR_line_MHz": 7.25}, "Cl2": {"Vzz_1e21_V_per_m2": 7.51, "asymmetry": 0.15, "Vzz_axis": "at 14° to its shortest bond (to Mn)", "isotope": "35Cl", "quadrupole_coupling_size_MHz": 14.8, "highest_NQR_line_MHz": 7.44}, "Cl3": {"Vzz_1e21_V_per_m2": 6.96, "asymmetry": 0.02, "Vzz_axis": "towards a neighbouring Mn", "isotope": "35Cl", "quadrupole_coupling_size_MHz": 13.8, "highest_NQR_line_MHz": 6.88}}}, "ground_state": {"method": "r²SCAN+U+rVV10", "program": "dft", "energy_above_hull_meV_per_atom": 42, "magnetic_order": "antiferromagnetic"}, "notes_on_the_results": {"notes": ["By Löwdin's projections, Cl1's p orbital along the axis of Vzz holds 1.77 electrons, and the two across it 1.88 each on average; Cl2's p orbital along the axis of Vzz holds 1.77 electrons, and the two across it 1.88 each on average; Cl3's p orbital along the axis of Vzz holds 1.77 electrons, and the two across it 1.88 each on average. These counts move charge from anions to cations, so they compare only between sites with like neighbours, and to about 0.03 electron. In our tests an imbalance of under 0.2 electron followed the gradient poorly."]}, "run_times": {"this_property": ["r²SCAN+U+rVV10 single point with electric field gradients (20 atoms, 72 k-points, spin-polarised): 49 s on 16 vCPUs (Intel Xeon).", "r²SCAN+U+rVV10 single point (20 atoms, 72 k-points, spin-polarised): 1.7 min on 16 vCPUs (Intel Xeon).", "Together these used 40 vCPU-minutes."]}}